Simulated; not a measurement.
{"formula": "SrScP", "space_group": "P4/nmm", "property": "magnetic ground state among collinear orders", "method": {"name": "r²SCAN+rVV10", "program": "dft", "known_error": "On metals with no moment on V to Ni or in an f shell in our tests, it told rightly whether a magnet has a net moment or is an antiferromagnet in 4 of 7, gave moments to 7 of 18 that have no magnetic order, and made weak magnets' moments several times too large. Its competing phases and elements may have used any of our builds. Put on one zero, their energies agreed within 0.13 meV per atom in nine of ten, but about one magnetic run in fifty ended in another state."}, "notes": ["The moments are spins alone, and a site's is that within a sphere whose radius is about 0.4 of its atom's shortest bond."], "caution": "Some of these results are doubtful; see the notes after them.", "structure": {"origin_choice": 2, "cell": {"a": 4.198, "c": 9.656}, "sites": [["Sr", "2c", 0.25, 0.25, 0.3145], ["Sc", "2a", 0.75, 0.25, 0], ["P", "2c", 0.25, 0.25, 0.8304]], "relaxed_in": "r²SCAN+rVV10", "starting_structure": "a calculated one from the Alexandria database"}, "values": {"magnetic_order": "antiferromagnetic", "kind_of_order_is_decided_in_this_method": false, "net_moment_μB_per_formula_unit": 0.0, "site_moments_μB": {"Sc": [0.25, -0.25]}, "list_of_orders": [{"order": "the ground state's order (spins opposed in all of the Sc–Sc pairs at 9.64 Å)", "energy_meV_per_magnetic_atom": -1.9}, {"order": "parallel spins", "energy_meV_per_magnetic_atom": 0}, {"order": "no moments", "energy_meV_per_magnetic_atom": 10.4}]}, "ground_state": {"method": "r²SCAN+rVV10", "program": "dft", "energy_above_hull_meV_per_atom": 104}, "notes_on_the_results": {"notes": ["By their coarse meshes of k-points, the list's energies can be several meV off.", "The magnetic order is undecided, since the lowest states are too close to rank with confidence. The values are for one of them. Spins are parallel out to 9.39 Å, and opposed in all of the Sc–Sc pairs at 9.66 Å and in all at 10.10 Å. The spins form alternating (001) layers, 9.7 Å apart. DFT often gives a metal weak moments that the real one lacks, so this one's may not be real.", "This is the lowest state found from ten collinear starts. The list's distances and energies, per Sc, are from rougher runs with fewer k-points, on the structure relaxed from parallel spins. With the two compared states relaxed and with the full k-points, this state lies 3.7 meV per Sc below parallel spins."]}}